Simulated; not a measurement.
{"formula": "YBO3", "space_group": "Cmcm", "property": "Bader charges", "method": {"name": "r²SCAN, with Bader's analysis of the density", "program": "our DFT code", "known_error": "In our tests on over 100 crystals, our DFT code's and VASP's mean charges of an element differed by 0.01 e in the median, and by about 0.3 e at most, in perchlorates, where our DFT code's match a calculation with all the electrons."}, "notes": ["A Bader charge is not an oxidation state: in a salt it's usually smaller, and in an alloy it also counts how the atoms share the space.", "Our own script averages the atoms' charges, and gives any maximum of the density on a bond between two like atoms of a non-metal or metalloid to those atoms.", "The remaining notes are on the crystal's structure and ground state.", "A crystal with this formula and space group has been made, but this one began from another, predicted structure, and needn't have the same arrangement of atoms.", "The gap in r²SCAN is typically 20 to 30% too narrow, by our tests."], "caution": "The crystal's structure or ground state is in some doubt; see the notes after the results.", "values": {"mean_charges_e": {"Y": 2.33, "B": 2.41, "O": -1.58}, "mean_basin_volumes_Å3": {"Y": 12.6, "B": 1.7, "O": 15.7}}, "structure": {"cell": {"a": 3.564, "b": 8.359, "c": 8.218}, "sites": [["Y", "4a", 0, 0, 0], ["B", "4c", 0, 0.2808, 0.25], ["O", "4c", 0, 0.1178, 0.25], ["O", "8f", 0, 0.3621, 0.1034]], "relaxed_in": "r²SCAN", "starting_structure": "a calculated one from the Materials Project"}, "ground_state": {"method": "r²SCAN", "program": "our DFT code", "energy_above_hull_meV_per_atom": 64, "magnetic_order": "none"}, "notes_on_the_results": {"notes": ["The remaining notes are on the crystal's structure and ground state.", "The crystal lies 64 meV per atom above another structure of this formula, one from the Materials Project in space group Cmcm too but with its atoms arranged differently."]}, "run_times": {"this_property": ["Our DFT code, r²SCAN single point with Bader charges (10 atoms, 384 k-points): 17 s on 4 vCPUs (Intel Xeon)."]}}